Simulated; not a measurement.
{"formula": "VNi4Ir", "space_group": "C2/m", "property": "magnetic moments under pressure", "method": {"name": "r²SCAN, from cells of slightly less and more volume with the shape and atoms relaxed, at 0 K", "program": "dft", "known_error": "In our tests of r²SCAN on three strongly magnetic metals, the net moment's fall with pressure was within 12% of the measured one in two of them, but three times too small in YFe₂, and in 29 crystals whose d ln m/d ln V was 1 or more, another meta-GGA found no magnetic order in half, and typically differed by a factor of two in the rest."}, "notes": ["The values leave out spin–orbit coupling."], "caution": "The crystal's structure or ground state is in some doubt; see the notes after the results.", "structure": {"cell": {"a": 4.427, "b": 7.523, "c": 4.391, "beta": 110.02}, "sites": [["V", "2a", 0, 0, 0], ["Ni", "4g", 0, 0.3321, 0], ["Ni", "4h", 0, 0.1668, 0.5], ["Ir", "2d", 0, 0.5, 0.5]], "relaxed_in": "r²SCAN", "starting_structure": "a calculated one from the Alexandria database"}, "values": {"log_moment_slope_with_log_volume": 10.4, "hydrostatic_bulk_modulus_GPa": 244}, "ground_state": {"method": "r²SCAN", "program": "dft", "energy_above_hull_meV_per_atom": 60, "magnetic_order": "ferrimagnetic", "kind_of_order_is_decided_in_this_method": false}, "notes_on_the_results": {"notes": ["With 2% less and more volume (steps of 0.02 in ln V), and the shape and atoms relaxed, in the same magnetic order, the pressure changes by +5.16 and −4.59 GPa, which is a bulk modulus of 244 GPa. Each 1% of volume changes a by 0.34%, b by 0.33% and c by 0.35%, and the angles too.", "The integral of the spin density's size, which is 0.32 μB per atom, changes by −19.22% when squeezed and by +22.24% when stretched, so d ln m/d ln V is 10.37. The net moment changes by −0.068 and +0.036 μB per formula unit.", "The remaining notes are on the crystal's structure and ground state.", "The magnetic order is undecided, since the lowest states are too close to rank with confidence. DFT often gives a metal weak moments that the real one lacks, so this one's may not be real.", "Spin–orbit coupling takes the ground state's largest spin moment from 0.44 to 0.25 μB."]}, "run_times": {"this_property": ["r²SCAN relaxation in a fixed cell, 9 runs (6 atoms, 11×11×11 k-mesh, spin-polarised): from 18 s to 68 s (both of those: 2 steps) on 16 vCPUs, summing to 6.0 min."]}}